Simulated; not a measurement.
{"formula": "Au2Ga", "space_group": "Cmc2_1", "property": "Seebeck coefficient against doping and temperature", "of": {"carriers": "electrons"}, "method": {"name": "Boltzmann equation at a constant relaxation time, on r²SCAN's bands with spin–orbit coupling", "program": "The DFT code and BoltzTraP2 26.3.1", "known_error": "In our tests on six undoped semimetals at 300 K, it had the wrong sign in four, and missed the measured coefficients by 9 to 177 μV/K. In later tests with the DFT code on ScAs and WSi₂, whose bands overlap by over 1 eV, it had the right signs, and missed their small coefficients by up to 7 μV/K. Our only test on a doped crystal whose bands overlap by over 0.1 eV in r²SCAN was Cu₃SbSe₄, which is really a semiconductor, and there it missed measured coefficients by up to 340 μV/K."}, "notes": ["Each mass is that of one parabolic band with as many electrons and the same conductivity or Seebeck coefficient. Those are of the electrons alone, and count the undoped crystal's own among them.", "The values without an axis are for grains of all orientations side by side.", "While one sign of carrier conducts, the coefficient depends on how the relaxation time changes with energy, and not on its length. The second set of values has scattering in proportion to the density of states, which in doped crystals missed measurements by more, nearly always falling short, and sometimes had the wrong sign. Among undoped semimetals it had the measured sign in CoSi, NbP, NbAs, TaAs and ScAs, but on r²SCAN's bands not in Fe₂VAl.", "Doping only moves the Fermi level in the static crystal's bands, which is crude at 10²¹ per cm³. Phonon drag and polarons are left out, and whether the crystal can be so doped or so heated isn't calculated.", "The remaining notes are on the crystal's structure and ground state.", "A real form can lie above another if it is made at high pressure or temperature. DFT can also misrank two forms, as r²SCAN puts rutile above anatase, and hcp Co above bcc."], "caution": "Some of these results are doubtful; see the notes after them.", "structure": {"cell": {"a": 3.362, "b": 17.85, "c": 6.875}, "sites": [["Au", "4a", 0, 0.0356, 0], ["Au", "4a", 0, 0.1771, 0.4011], ["Au", "4a", 0, 0.3298, 0.5458], ["Au", "4a", 0, 0.4137, 0.1761], ["Ga", "4a", 0, 0.2098, 0.7709], ["Ga", "4a", 0, 0.4405, 0.8035]], "relaxed_in": "r²SCAN", "starting_structure": "a measured one from the Crystallography Open Database"}, "values": {"seebeck_coefficient_microvolt_per_K": null}, "ground_state": {"method": "r²SCAN", "program": "dft", "energy_above_hull_meV_per_atom": 20, "magnetic_order": "none"}, "notes_on_the_results": {"notes": ["The interpolation misses further points by about 14 meV and puts a band edge 56 meV beyond every calculated level, which is more than our check allows. So the figures are only a guide, and aren't counted as this crystal's values.", "The undoped crystal's own electrons and holes change the coefficient by 10 μV/K or more up to 10²¹ per cm³ at 300 K, up to 10²¹ at 600 K and up to 10²¹ at 900 K, and the second set's often at heavier doping and lower temperature too. Those values, of which some even have their sign reversed, hang on the overlap, and on giving electrons and holes the same relaxation time. r²SCAN can close a real gap.", "The bands have an overlap of 1.43 eV, against an overlap of 1.38 eV without spin–orbit coupling. A narrow gap or an overlap can change much with the method, and these results with it.", "Within 0.3 eV of their bottom, the conduction bands have minima at a point near k = (0.31, 0, 0) (2 valleys, in one spin–orbit branch), at a point near k = (0.4, 0.99, 0) (2 valleys, in one spin–orbit branch, 0.04 eV higher), at a point near k = (0.41, 1, 0) (2 valleys, in one spin–orbit branch, 0.09 eV higher), at a point near k = (0.32, 0.01, 0) (2 valleys, in one spin–orbit branch, 0.10 eV higher) and further off at other points. Here k is in the reciprocal axes of the conventional cell. Valleys with a barrier of under 15 meV between them count as one. Where the coupling parts the spins, a valley that is named for a point may lie beside it.", "BoltzTraP2 interpolated the bands from 815 k-points that symmetry leaves distinct, and misses further points in and around the overlap by about 14 meV.", "If the real crystal has a gap, even HSE06 may leave it too narrow or closed, since the structure was relaxed without one, which can move the bonds that set it.", "The undoped values hang on the overlap, and the coefficient above all on the assumption that electrons and holes have the same relaxation time.", "No doping that was calculated gives the coefficient the carriers' own sign, so they have no power factor.", "The remaining notes are on the crystal's structure and ground state.", "Another structure of this formula, one from Alexandria in space group P2_1/m, lies 18 meV per atom below the crystal."]}, "run_times": {"this_property": ["r²SCAN+SOC single point with band energies, 7 runs (12 atoms, 288 k-points): from 73 s (bands at 51 k-points) to 1.7 min (bands at 137 k-points) on 16 vCPUs (AMD EPYC), summing to 11 min.", "BoltzTraP2, band interpolation and Boltzmann transport (12 atoms, 26 bands, 815 irreducible k-points): 38 s on 4 vCPUs (AMD EPYC).", "BoltzTraP2, band interpolation and search for valleys (12 atoms, 26 bands, 815 irreducible k-points): 40 s on 4 vCPUs (AMD EPYC).", "Together these used 3.0 vCPU-hours."]}}